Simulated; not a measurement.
{"formula": "MnFe3", "space_group": "Fm-3m", "property": "optical response and colour of a metal", "method": {"name": "r²SCAN", "program": "dft", "known_error": "In our tests on 21 metals, its reflectance near 633 nm missed the measured one by 4 percentage points in the median, but by 19 to 28 in copper, TiN and AuAl₂, and in an earlier test by 38 in VN."}, "notes": ["The spectrum is that of independent particles, without local fields or spin–orbit coupling. The free electrons' damping isn't calculated, but taken as 0.1 eV. The transitions between bands are smeared by 0.1 eV, and their lifetimes, which would smooth peaks and dips, are left out.", "A reflectance is a flat surface's at normal incidence, and the colour is that of its mirror reflection in daylight. They and ε are means over polarisations. The film is free-standing and has that mean ε, and the sunlight is AM1.5G. The sphere is far smaller than the wavelength, and a value for a range is a mean over photon energy. The dip is the lowest clear local minimum from 390 to 750 nm, and its place is only rough.", "These are the figures of the magnetic order that is given, and can change much with that order. The plasma energy and colour can be far off if the moments are false.", "The lowest plasmon is taken as the first energy at which ε₁ rises through zero with an ε₂ under 2, or under 5 if that zero is sharp. The strongest peak of energy loss can lie far higher.", "The remaining notes are on the crystal's structure and ground state.", "r²SCAN puts the magnetic metals Cr, Fe and Co too low in energy beside many of their compounds, so one that has been made can seem unstable, most of all where that element is among its competing phases.", "r²SCAN can give a metal moments that are too large, or that the real one lacks, and can choose the wrong order."], "caution": "The crystal's structure or ground state is in some doubt; see the notes after the results.", "values": {"unscreened_plasma_energy_of_free_electrons_eV": 5.65, "lowest_plasmon_eV": 6.96, "interband_onset_eV": null, "reflectance_percent": {"450 nm": 43, "550 nm": 48, "633 nm": 46, "650 nm": 47}, "permittivity_at_633_nm": {"ε1": 0.79, "ε2": 13}, "dip_in_reflectance": {"wavelength_nm": 450, "reflectance_percent": 43}, "interband_ε2": {"0.5 eV": 87, "0.75 eV": 37, "1 eV": 17, "1.25 eV": 13, "1.5 eV": 12, "2 eV": 13, "3 eV": 13, "5 eV": 6.6}, "colour_CIELAB": {"L*": 74, "a*": -3, "b*": 3, "C*": 4}, "sunlight_absorbed_by_an_opaque_piece_percent": 40, "daylight_through_a_10_nm_film_percent": 30, "absorption_of_a_small_sphere_in_water_um2_per_um3": {"400 to 700 nm": 17, "700 to 1350 nm": 7.6}, "mean_interband_ε2_from_800_to_2500_nm": 29}, "structure": {"cell": {"a": 5.853}, "sites": [["Mn", "4a", 0, 0, 0], ["Fe", "4b", 0.5, 0.5, 0.5], ["Fe", "8c", 0.25, 0.25, 0.25]], "relaxed_in": "r²SCAN", "starting_structure": "a calculated one from the Alexandria database"}, "ground_state": {"method": "r²SCAN", "program": "dft", "energy_above_hull_meV_per_atom": 119, "magnetic_order": "ferromagnetic", "kind_of_order_is_decided_in_this_method": false}, "notes_on_the_results": {"notes": ["The mean ε₁ first rises through zero at 1.90 eV, but with an ε₂ of 13 that is too damped to count as a plasmon. The lowest zero that is sharp, or has little loss, is the plasmon at 6.96 eV.", "Up to 8 eV, the mean ε₂ of the transitions between bands has a local peak of 18 at 3.4 eV. It is already over 1 at 0.3 eV, the lowest energy that is looked at, so no onset is given. A clear window, in which it stays under 1 just above the plasmon, is looked for only where the plasmon lies under 5 eV.", "The absorption of a small sphere of it in water has no strong, clear peak between 0.5 and 5 eV, but rises to 78 μm² per μm³ by 5 eV. The sphere's plasmon needs ε₁ near −3.5 and a small ε₂.", "The remaining notes are on the crystal's structure and ground state.", "The crystal's relaxation moved far from the starting structure.", "The crystal's relaxation began in space group I4/mmm with 4 atoms in the primitive cell, and ended within 0.03 Å of the higher symmetry of space group Fm-3m.", "The magnetic order is undecided, since the lowest states are too close to rank with confidence."]}, "run_times": {"this_property": ["r²SCAN single point with independent-particle optics (4 atoms, 16×16×16 k-mesh, 76 bands, k·p interpolation between the k-points, spin-polarised): 2.4 min on 4 vCPUs (Intel Xeon)."]}}